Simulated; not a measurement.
{"formula": "AgInCr4Se8", "space_group": "F-43m", "property": "infrared spectrum", "method": {"name": "r²SCAN, from the harmonic vibrations at Γ and the Born charges, with those charges from Berry phases, and with the electronic permittivity in HSE06", "program": "dft", "known_error": "In our tests of r²SCAN on 200 measured infrared and Raman lines of 41 crystals, half of the frequencies were within 1.6% and nine in ten within 7%, soft ones worst, but no intensity was compared with a measurement; none of those tests was on a magnet."}, "notes": ["By symmetry, the optical modes are 3A1 + 3E, seen in Raman spectra alone; 7T2, seen in both Raman and infrared spectra; and 3T1, seen in neither.", "Only a few kinds of bond are examined in naming a mode's motion, so it may also stretch others.", "The lines are at their harmonic, transverse frequencies. Stability away from Γ wasn't calculated. Intensities are areas, averaged over directions and for a mole of the formula as it's written. A relative one has the largest as 100, and is null where symmetry forbids the line. Only the main shares of the kinetic energy are given.", "The remaining notes are on the crystal's structure and ground state.", "r²SCAN can choose the wrong magnetic order, or give one to a crystal that really has none."], "caution": "The crystal's structure or ground state is in some doubt; see the notes after the results.", "structure": {"cell": {"a": 10.78}, "sites": [["Ag", "4a", 0, 0, 0], ["In", "4c", 0.25, 0.25, 0.25], ["Cr", "16e", 0.6292, 0.6292, 0.6292], ["Se", "16e", 0.389, 0.389, 0.389], ["Se", "16e", 0.8613, 0.8613, 0.8613]], "relaxed_in": "r²SCAN", "starting_structure": "a calculated one from the Materials Project"}, "values": {"infrared_active_lines": 7, "strongest_line_cm-1": 258, "its_intensity_km_per_mol": 1704, "total_intensity_km_per_mol": 2112, "highest_polar_longitudinal_frequency_cm-1": 285, "lines": [{"frequency_cm-1": 76, "symmetry": "T2", "relative_intensity": 1, "raman_active": true, "kinetic_energy": "Ag 70%, Se 24%"}, {"frequency_cm-1": 87, "symmetry": "T2", "relative_intensity": 1, "raman_active": true, "kinetic_energy": "In 53%, Se 39%"}, {"frequency_cm-1": 90, "symmetry": "T1", "relative_intensity": null, "raman_active": false, "kinetic_energy": "Se 73%, Cr 27%"}, {"frequency_cm-1": 134, "symmetry": "T1", "relative_intensity": null, "raman_active": false, "kinetic_energy": "Se 99%"}, {"frequency_cm-1": 144, "symmetry": "E", "relative_intensity": null, "raman_active": true, "kinetic_energy": "Se 77%, Cr 23%"}, {"frequency_cm-1": 146, "symmetry": "E", "relative_intensity": null, "raman_active": true, "kinetic_energy": "Se 98%"}, {"frequency_cm-1": 159, "symmetry": "T2", "relative_intensity": 2, "raman_active": true, "kinetic_energy": "Se 87%"}, {"frequency_cm-1": 184, "symmetry": "T2", "relative_intensity": 6, "raman_active": true, "kinetic_energy": "Se 69%"}, {"frequency_cm-1": 210, "symmetry": "A1", "relative_intensity": null, "raman_active": true, "kinetic_energy": "Se 92%"}, {"frequency_cm-1": 216, "symmetry": "T2", "relative_intensity": 9, "raman_active": true, "kinetic_energy": "Se 72%, In 26%"}, {"frequency_cm-1": 226, "symmetry": "A1", "relative_intensity": null, "raman_active": true, "kinetic_energy": "Se 99%"}, {"frequency_cm-1": 230, "symmetry": "E", "relative_intensity": null, "raman_active": true, "kinetic_energy": "Cr 76%, Se 24%", "motion": "stretches Cr–Se"}, {"frequency_cm-1": 237, "symmetry": "T1", "relative_intensity": null, "raman_active": false, "kinetic_energy": "Cr 72%, Se 28%", "motion": "stretches Cr–Se"}, {"frequency_cm-1": 258, "symmetry": "T2", "relative_intensity": 100, "raman_active": true, "kinetic_energy": "Cr 74%, Se 25%", "motion": "stretches Cr–Se"}, {"frequency_cm-1": 282, "symmetry": "T2", "relative_intensity": 5, "raman_active": true, "kinetic_energy": "Cr 76%, Se 24%", "motion": "stretches Cr–Se"}, {"frequency_cm-1": 290, "symmetry": "A1", "relative_intensity": null, "raman_active": true, "kinetic_energy": "Cr 91%", "motion": "stretches Cr–Se"}]}, "ground_state": {"method": "r²SCAN", "program": "dft", "energy_above_hull_meV_per_atom": 0, "magnetic_order": "ferromagnetic"}, "notes_on_the_results": {"notes": ["The DFT code puts the error of ε∞ from its k-points at 0.39, or 4.1% of its mean, which is within the 5% that we allow. In our tests HSE06's electronic permittivity was 5% below the measured one in MnO, and 7 to 25% below PBEsol+U's in four oxides.", "The Born charges, as means over directions and each element's atoms, are 0.96 for Ag, 3.08 for In, 2.00 for Cr and −1.50 for Se. A line's dipole needn't follow from the mean Born charges, since their principal values run from 1.31 to 3.38 for Cr and from −2.22 to −0.79 for Se. A flat surface's strongest phonon polariton, at which the permittivity is −1, lies at 273 cm⁻¹.", "The remaining notes are on the crystal's structure and ground state.", "The gap depends on the magnetic order: on the k-points of the final runs in r²SCAN, an order with opposed spins at +6.9 meV per Cr has a gap about 0.5 eV wider than the given order's.", "Without a U, the gap in r²SCAN of a compound with moments on an open d shell can be several times too narrow."]}, "run_times": {"this_property": ["r²SCAN finite-difference Γ-point phonons with their ground state (14 atoms, 5×5×5 k-mesh, spin-polarised): 3.8 min on 16 vCPUs (AMD EPYC).", "r²SCAN single point with Berry-phase polarisation (14 atoms, 5×5×5 k-mesh, spin-polarised): 37 s on 4 vCPUs (AMD EPYC).", "r²SCAN single point with Berry-phase polarisation, 8 runs (14 atoms, 5×5×5 k-mesh, spin-polarised): 23 to 43 s each on 16 vCPUs (AMD EPYC), summing to 4.6 min.", "HSE06 single point (14 atoms, 3×3×3 k-mesh, spin-polarised): 64 s on 16 vCPUs (AMD EPYC).", "HSE06 DFPT permittivity and Born charges with their ground state (14 atoms, 3×3×3 k-mesh, 6×6×6 k-mesh for the field's response in a reduced basis, 2×2×2 k-mesh for the exact exchange in that response, spin-polarised): 25 min on 32 vCPUs (AMD EPYC).", "Together these used 16 vCPU-hours."]}}